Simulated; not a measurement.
{"formula": "NiIr2", "space_group": "C2/m", "property": "relaxed structure and formation energy", "method": {"name": "r²SCAN", "program": "our DFT code", "known_error": "On magnetic metals in our tests, it missed measured formation enthalpies by 0.08 eV per atom and volumes by 2% on average. Its competing phases and elements may have used any of our builds. Put on one zero, their energies agreed within 0.13 meV per atom in nine of ten, but about one magnetic run in fifty ended in another state."}, "notes": ["A learned potential took the relaxation's first steps, and DFT finished it. No distortion of lower symmetry was looked for, except any that an order of spins or orbitals brings, so the crystal may be unstable against one.", "The values with spin–orbit coupling rest on a further run, with no atom moved and the spins started along c. All the others leave it out. In our tests on six compounds, our DFT code and VASP differed by 0.01 eV per atom on average in the coupling's effect on the formation energy.", "The hull is built from a list of measured and predicted phases of these elements, in the same method. Most of those were relaxed by a learned potential and then loosely by DFT, which in a few left the potential's cell as it was.", "In our tests the cohesive energies of 22 transition metals missed by 0.4 eV per atom on average, and a compound carries its elements' errors in proportion.", "The states at the Fermi level are averaged over about 0.1 eV.", "A label such as Ir1 counts that element's sites, in the structure's order.", "The formation energy is relative to ferromagnetic fcc Ni and fcc Ir.", "r²SCAN can give a metal moments that are too large, or that the real one lacks, and can choose the wrong order."], "caution": "Some of these results are doubtful; see the notes after them.", "structure": {"cell": {"a": 9.675, "b": 2.704, "c": 6.29, "beta": 105.87}, "sites": [["Ni", "4i", 0.1924, 0, 0.1366], ["Ir", "4i", 0.1404, 0, 0.5332], ["Ir", "4i", 0.4715, 0, 0.1888]], "relaxed_in": "r²SCAN", "before_relaxation": {"source": "a calculated one from the Alexandria database", "space_group": "C2/m", "cell": {"a": 9.781, "b": 2.727, "c": 6.321, "beta": 105.68}, "sites": [["Ni", "4i", 0.1931, 0, 0.1373], ["Ir", "4i", 0.14, 0, 0.532], ["Ir", "4i", 0.472, 0, 0.1898]]}}, "values": {"formation_energy_eV_per_atom": 0.064, "energy_above_hull_meV_per_atom": 78, "cohesive_energy_eV_per_atom": 6.24, "band_gap_eV": 0.0, "states_at_fermi_level_per_eV_per_atom": 1.23, "unenhanced_sommerfeld_coefficient_mJ_per_K2_per_mol_of_atoms": 2.9, "density_g_per_cm3": 18.6, "volume_Å3_per_atom": 13.19, "magnetic_order": "antiferromagnetic", "kind_of_order_is_decided_in_this_method": false, "net_moment_μB_per_formula_unit": 0.0, "formation_energy_with_spin_orbit_eV_per_atom": 0.053, "band_gap_with_spin_orbit_eV": 0.0, "states_at_fermi_level_with_spin_orbit_per_eV_per_atom": 1.24, "dimensions_of_bonding": 3, "is_polar": false, "nearest_neighbours_Å": {"Ir–Ir": 2.58, "Ni–Ir": 2.6}, "neighbours": {"Ni": "8 Ir at 2.60 to 2.68 Å and 4 Ni (2 at 2.66 and 2 at 2.70 Å) [anticuboctahedron]", "Ir1": "3 Ni (2 at 2.63 and 1 at 2.68 Å) and 9 Ir at 2.63 to 2.70 Å [anticuboctahedron]", "Ir2": "7 Ir at 2.58 to 2.70 Å and 5 Ni (2 at 2.60, 2 at 2.62 and 1 at 2.63 Å) [anticuboctahedron]"}, "lowest_mixture_of_other_formulas": [{"formula": "NiIr", "space_group": "I4_1/amd", "share_of_atoms": 0.667, "formation_energy_eV_per_atom": -0.021, "structure_is_from": "Alexandria"}, {"formula": "Ir", "share_of_atoms": 0.333}], "energy_above_that_mixture_meV_per_atom": 78}, "notes_on_the_results": {"notes": ["Another structure of this formula, one from Alexandria in space group Immm, lies 71 meV per atom below the crystal. That structure has a formation energy of −0.007 eV per atom and 13.0 Å³ per atom, and is listed with 3 atoms in its primitive cell. On its own mesh of k-points, that structure's gap is zero in r²SCAN.", "The magnetic order is undecided, since the lowest states are too close to rank with confidence."]}, "run_times": {"relaxation_and_ground_state": ["The learned potential PET-OMat, first guess at the structure, which DFT may not use (6 atoms): 7 s on 4 vCPUs (Intel Xeon).", "Our DFT code, r²SCAN single point, 10 runs (6 atoms): from 9 s (120 k-points, spin-polarised) to 47 s (480 k-points, spin-polarised, light settings) on 4 vCPUs (AMD EPYC), summing to 4.0 min.", "Our DFT code, r²SCAN single point, 17 runs (spin-polarised): from 12 s (12 atoms, 300 k-points, light settings) to 37 s (12 atoms, 240 k-points, light settings) on 16 vCPUs, summing to 5.8 min.", "Our DFT code, r²SCAN relaxation, 4 runs: from 8 s (6 atoms, 480 k-points, 5 steps) to 47 s (12 atoms, 576 k-points, spin-polarised, 5 steps) on 16 vCPUs, summing to 92 s.", "Our DFT code, r²SCAN single point (6 atoms, 480 k-points, spin-polarised, light settings): 4.3 min on 4 vCPUs (AMD EPYC).", "Our DFT code, r²SCAN single point, 5 runs (12 atoms, 240 k-points, spin-polarised, light settings): 31 to 64 s each on 16 vCPUs (AMD EPYC), summing to 4.2 min.", "Our DFT code, r²SCAN single point with band energies (12 atoms, 576 k-points, bands at 403 k-points, spin-polarised): 63 s on 16 vCPUs (AMD EPYC).", "Our DFT code, r²SCAN single point with density of states (12 atoms, 144 k-points, 1,152-point k-mesh for the density of states, spin-polarised): 24 s on 16 vCPUs (AMD EPYC).", "Our DFT code, r²SCAN+SOC single point with density of states (12 atoms, 144 k-points, 1,152-point k-mesh for the density of states): 94 s on 16 vCPUs (AMD EPYC).", "Together these used 4.4 vCPU-hours."]}}